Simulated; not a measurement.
{"formula": "MgTiO3", "space_group": "I4/mcm", "property": "band gap", "method": {"name": "HSE06, without phonons or spin–orbit coupling, but for the values that name the coupling", "program": "dft", "known_error": "In our tests on 25 oxides of early transition metals to which it gave 2 to 4 eV, HSE06 missed the measured gap, mostly an edge of absorption, by 0.4 eV on average, and was usually too wide."}, "notes": ["Coordinates of k are in the reciprocal axes of the conventional cell."], "caution": "The crystal's structure or ground state is in some doubt; see the notes after the results.", "values": {"band_gap_eV": 3.75, "gap_type": "indirect", "valence_top_at": "Γ", "conduction_bottom_at": "zone-boundary point k = (0.5, 0.5, 0)", "least_direct_gap_eV": 3.85, "least_direct_gap_at": "Γ", "band_gap_with_spin_orbit_eV": 3.73}, "measured": ["Measured on MgTiO3 (geikielite, R-3): band gap 3.7 eV.", "Measured on MgTiO3 (R-3): band gap 3.7 eV (298 K)."], "structure": {"cell": {"a": 5.263, "c": 7.495}, "sites": [["Mg", "4b", 0, 0.5, 0.25], ["Ti", "4c", 0, 0, 0], ["O", "4a", 0, 0, 0.25], ["O", "8h", 0.1677, 0.6677, 0]], "relaxed_in": "r²SCAN", "starting_structure": "a guess, made by putting other elements into another crystal's structure, and relaxing or resizing it with learned potentials"}, "ground_state": {"method": "r²SCAN", "program": "dft", "energy_above_hull_meV_per_atom": 271, "band_gap_eV": 2.61, "magnetic_order": "none"}, "notes_on_the_results": {"notes": ["The gap with spin–orbit coupling is HSE06's, less the 0.02 eV that the coupling takes from the gap in r²SCAN on this structure.", "The remaining notes are on the crystal's structure and ground state.", "The crystal lies 271 meV per atom above another structure of this formula, a measured one (COD 9003758) in space group R-3."]}, "run_times": {"this_property": ["HSE06 single point with band energies (10 atoms, 5×5×5 k-mesh, bands at 3 k-points): 15 s on 16 vCPUs (AMD EPYC).", "r²SCAN+SOC single point with band energies (10 atoms, 5×5×5 k-mesh, with a search for the band edges over many further k-points): 8 s on 16 vCPUs (AMD EPYC).", "Together these used 6.1 vCPU-minutes.", "Of these, the runs added for a study of the band edges with spin–orbit coupling (methods run: r²SCAN+SOC) used 2.1 vCPU-minutes.", "A calculation may also rest on runs that weren't added for it."]}}